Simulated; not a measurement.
{"formula": "CrSbS3", "space_group": "Pnma", "property": "dielectric response", "method": {"name": "r²SCAN+rVV10 finite displacements for the vibrations and the Born charges, by forces and Berry phases, and PBEsol+U (U = 2.8 eV on Cr) perturbation theory for the electronic permittivity, at 0 K, in its magnetic order", "program": "dft", "known_error": "In our tests on magnetic insulators, nearly all with a U, PBEsol's electronic permittivity on its own structures was typically 17% above the measured one (17 crystals, whose mean errors ran from 5 to 40%), and in CrN, where it stood in as it does here, both permittivities were about 35% above those of one measured film."}, "notes": ["The indices and the reflectance, at normal incidence, hold well below the gap and above the vibrations, and the polarisability is by Clausius and Mossotti's relation. A single permittivity is a mean over directions, and the single index and the reflectance follow from the mean electronic permittivity. The principal indices are listed lowest first, and the birefringence is their spread.", "Tensors have x along a and y in the plane of a and b, and a Born tensor is that of the atom at its site's listed position, with a row for each direction of the field. An element's sites are numbered in the structure's order.", "The listed frequencies are harmonic, at Γ and transverse, with each degenerate set given once. Stability away from Γ wasn't calculated.", "The values leave out spin–orbit coupling.", "The remaining notes are on the crystal's structure and ground state.", "Without a U, the gap in r²SCAN+rVV10 of a compound with moments on an open d shell can be several times too narrow.", "r²SCAN+rVV10 can choose the wrong magnetic order, or give one to a crystal that really has none."], "caution": "Some of these results are doubtful; see the notes after them.", "values": {"static_permittivity": 31.8, "electronic_permittivity": 12.6, "ionic_permittivity": 19.2, "refractive_index": 3.55, "principal_refractive_indices": [3.436, 3.568, 3.642], "birefringence": 0.206, "reflectance_below_the_gap": 0.314, "electronic_polarisability_Å3_per_formula_unit": 19.3, "static_permittivity_tensor": [[16.7, 0, 0], [0, 24.2, 0], [0, 0, 54.5]], "electronic_permittivity_tensor": [[11.8, 0, 0], [0, 13.3, 0], [0, 0, 12.7]], "born_charges_e": [{"site": "Cr", "mean": 2.34, "tensor": [[2.86, 0, 0.88], [0, 3.32, 0], [0.61, 0, 0.83]]}, {"site": "Sb", "mean": 4.16, "tensor": [[2.98, 0, -0.06], [0, 4.27, 0], [-0.35, 0, 5.23]]}, {"site": "S1", "mean": -2.53, "tensor": [[-2.34, 0, -0.55], [0, -3.04, 0], [0.11, 0, -2.22]]}, {"site": "S2", "mean": -2.03, "tensor": [[-1.95, 0, -0.28], [0, -2.81, 0], [0.08, 0, -1.33]]}, {"site": "S3", "mean": -1.94, "tensor": [[-1.55, 0, 0.12], [0, -1.75, 0], [0.43, 0, -2.51]]}], "infrared_active_frequencies_cm-1": [51, 56, 58, 98, 110, 149, 155, 219, 235, 261, 262, 266, 267, 275, 276, 301, 322, 323, 332, 339, 355, 360], "permittivity_that_each_adds": [4.48, 0.05, 8.6, 1.36, 0.34, 0.15, 0.22, 1.22, 0.01, 0.07, 0.22, 0.06, 0.48, 0.47, 0.1, 0.59, 0.34, 0.1, 0.14, 0.04, 0.14, 0.01], "other_optical_frequencies_cm-1": [48, 59, 65, 69, 80, 83, 96, 98, 122, 137, 142, 146, 204, 218, 219, 244, 248, 255, 268, 269, 270, 270, 291, 291, 292, 293, 298, 303, 305, 308, 318, 323, 327, 332, 350], "highest_polar_longitudinal_frequency_cm-1": 365}, "structure": {"cell": {"a": 8.773, "b": 3.632, "c": 12.758}, "sites": [["Cr", "4c", 0.157, 0.25, 0.0451], ["Sb", "4c", 0.0262, 0.25, 0.6623], ["S", "4c", 0.1719, 0.25, 0.4884], ["S", "4c", 0.2881, 0.25, 0.2122], ["S", "4c", 0.4997, 0.25, 0.606]], "relaxed_in": "r²SCAN+rVV10", "starting_structure": "a calculated one from the Materials Project"}, "ground_state": {"method": "r²SCAN+rVV10", "program": "dft", "energy_above_hull_meV_per_atom": 0, "magnetic_order": "ferromagnetic"}, "notes_on_the_results": {"notes": ["Perturbation theory here doesn't take r²SCAN with spin, so the electronic permittivity is PBEsol+U's, on the same structure. HSE06 gave no electronic permittivity. The response to a field didn't converge with the k-points of our usual mesh, and no finer one was run. So PBEsol stood in for HSE06, with a U of 2.8 eV on Cr. In our tests PBEsol+U's value was 8 to 34% above HSE06's in seven magnets, and 81% in one with a narrow gap, so it doesn't compare well with another crystal's in HSE06.", "Of the 19.2 that the ions add to the mean permittivity, 8.60 comes from the vibration at 58 cm⁻¹ (kinetic energy 54% Sb, 29% S and 18% Cr) and 4.48 from that at 51 cm⁻¹ (38% Sb, 37% S and 25% Cr). The polar vibrations' mean frequency, weighted by what each adds and taken over inverse squares, is 65 cm⁻¹.", "The lowest optical vibration's kinetic energy is 56% Sb, 28% S and 15% Cr, and the highest one's 56% S and 41% Cr.", "With so narrow a gap the electronic permittivity can be far off.", "The structure's symmetry forbids piezoelectricity.", "For comparison, the crystal was relaxed again and calculated wholly in PBEsol, with a U of 2.8 eV on Cr, without dispersion forces. Its volume there is 2.5% smaller. That gives a mean electronic permittivity of 13.54 and a static one of 30.3, with the lowest vibration at 46 cm⁻¹. That relaxation, and any run in PBEsol with phonons or Berry phases, count in this record's times, but not in its values."]}, "run_times": {"this_property": ["r²SCAN+rVV10 finite-difference Γ-point phonons with their ground state, 2 runs (20 atoms, spin-polarised): 11 min (60 k-points) and 33 min (240 k-points) on 16 vCPUs (AMD EPYC).", "r²SCAN+rVV10 single point with Berry-phase polarisation, 21 runs (20 atoms, 150 k-points, spin-polarised): 1.9 to 5.9 min each on 16 vCPUs (AMD EPYC), summing to 84 min.", "HSE06 single point (20 atoms, 20 k-points, spin-polarised): 49 s on 16 vCPUs (AMD EPYC).", "HSE06 DFPT permittivity and Born charges with their ground state (20 atoms, 20 k-points, spin-polarised): 49 min on 32 vCPUs (AMD EPYC).", "PBEsol+U single point, 2 runs (20 atoms, spin-polarised): 16 s (30 k-points) and 30 s (84 k-points) on 4 vCPUs (AMD EPYC).", "PBEsol+U single point (20 atoms, 128 k-points, spin-polarised): 19 s on 16 vCPUs (AMD EPYC).", "PBEsol+U single point with band energies, 6 runs (20 atoms, spin-polarised): from 15 s (96 k-points, bands at 22 k-points) to 42 s (96 k-points, bands at 97 k-points) on 16 vCPUs (AMD EPYC), summing to 2.4 min.", "PBEsol+U DFPT permittivity and Born charges with their ground state (20 atoms, 60 k-points, 864-point k-mesh for the field's response in a reduced basis, spin-polarised): 6.2 min on 32 vCPUs (AMD EPYC).", "PBEsol+U relaxation, 2 runs (20 atoms, spin-polarised): 14 s (96 k-points, 2 steps) and 21 s (48 k-points, 9 steps) on 16 vCPUs (AMD EPYC).", "PBEsol+U DFPT Γ-point phonons, permittivity and Born charges with their ground state (20 atoms, 60 k-points, 864-point k-mesh for the field's response in a reduced basis, spin-polarised): 12 min on 32 vCPUs (AMD EPYC).", "Together these used 71 vCPU-hours."]}}